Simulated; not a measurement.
{"formula": "Sn5TeSe4", "space_group": "I4", "property": "refractive index and optical absorption", "method": {"name": "r²SCAN+rVV10 by independent particles, moved to HSE06's gap, without excitons, local fields, phonons or spin–orbit coupling", "program": "dft", "known_error": "In our tests on 54 crystals with direct gaps over 1.2 eV, it missed the refractive index measured below the gap by 3% on average, while Abbe numbers were about a quarter too high, and absorption near the edge was often only half the measured."}, "notes": ["Coordinates of k are in the reciprocal axes of the conventional cell.", "The remaining notes are on the crystal's structure and ground state.", "The ground state's two gaps alone don't show whether spin–orbit coupling has inverted the bands.", "With spin–orbit coupling a gap in r²SCAN+rVV10 is usually too narrow, unless the bands are inverted, so it needn't be nearer the real one than the gap without."], "caution": "Some of these results are doubtful; see the notes after them.", "values": {"refractive_index_at_long_wavelengths": 5.8, "electronic_permittivity": 33.7, "refractive_index_at_589_nm": 5.04, "refractive_index_at_589_nm_by_polarisation": {"across c": 5.36, "along c": 4.36}, "birefringence_at_long_wavelengths": 0.638, "birefringence_at_589_nm": 1.005, "abbe_number": null, "onset_of_direct_absorption_at_1_per_μm_eV": 0.57, "onset_above_band_gap_eV": 0.04, "onset_of_direct_absorption_at_10_per_μm_eV": 0.62, "direct_absorption_at_589_nm_per_μm": 82, "efficiency_of_an_ideal_solar_cell_0.5_μm_thick_by_direct_absorption_percent": 16.0}, "structure": {"cell": {"a": 9.589, "c": 6.144}, "sites": [["Sn", "2a", 0, 0, 0], ["Sn", "8c", 0.1083, 0.3071, 0.5275], ["Te", "2a", 0, 0, 0.489], ["Se", "8c", 0.1074, 0.2948, 0.9859]], "relaxed_in": "r²SCAN+rVV10", "starting_structure": "a calculated one from the Alexandria database"}, "ground_state": {"method": "r²SCAN+rVV10", "program": "dft", "energy_above_hull_meV_per_atom": 44, "magnetic_order": "none"}, "notes_on_the_results": {"notes": ["Every transition is moved up by 0.09 eV, which makes the least direct gap 0.57 eV, as in HSE06. The band gap in HSE06 is 0.53 eV, and without phonons nothing is absorbed between the two.", "The transition across r²SCAN+rVV10's least direct gap, at a point near k = (0.49, 0.01, 0.42), is allowed: its Kane energy 2|p|²/m is 2.58 eV, as a mean over polarisations (2.3 across c and 3.1 along c).", "Up to 8 eV, the mean ε₂, smoothed by 0.1 eV, has peaks of 39 at 2.2 eV and 4.5 at 6.8 eV.", "Light of 589 nm lies above the direct gap, so the index there is the real part of a complex one, which we haven't tested and which can change fast with the wavelength. The mean index doesn't rise from 656 nm to 486, where it is 5.30 and 3.44, so it has no Abbe number.", "Sunlight (AM1.5G) offers 65.6 mA/cm² above the band gap of 0.53 eV, of which a film 500 nm thick on a mirror, with no reflection at its front, absorbs 63.8. With only the radiative loss of a perfect absorber with that gap, a film's efficiency would be 16.0%.", "Spin–orbit coupling, which is left out, narrows the least direct gap by 0.19 eV, and may move the onsets by as much. A solar cell's efficiency could be far from this one.", "Spin–orbit coupling may invert these bands, which would make this spectrum's edge false.", "The onsets share the error of HSE06's gap. In our tests on 27 semiconductors to which it gave under 1 eV, HSE06 missed the measured gap by 0.2 eV on average.", "The remaining notes are on the crystal's structure and ground state.", "In r²SCAN+rVV10, a gap as narrow as this crystal's is often half the real one, or less."]}, "run_times": {"this_property": ["HSE06 single point with band energies (10 atoms, 81 k-points, bands at 5 k-points): 45 s on 16 vCPUs (AMD EPYC).", "r²SCAN+rVV10 single point with independent-particle optics (10 atoms, 108 k-points, 54-point k-mesh for the optics, 126 bands, k·p interpolation between the k-points): 84 s on 4 vCPUs (AMD EPYC).", "r²SCAN+rVV10 single point with independent-particle optics (10 atoms, 108 k-points, 1 k-point for the optics, 14 empty bands): 59 s on 4 vCPUs (AMD EPYC).", "Together these used 22 vCPU-minutes."]}}